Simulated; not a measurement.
{"formula": "La3Rh", "space_group": "Pnma", "property": "Bader charges", "method": {"name": "r²SCAN, with Bader's analysis of the density", "program": "our DFT code", "known_error": "In our tests on over 100 crystals, our DFT code's and VASP's mean charges of an element differed by 0.01 e in the median, and by about 0.3 e at most, in perchlorates, where our DFT code's match a calculation with all the electrons."}, "notes": ["Sites are numbered by element in the order of the structure's list, and are given only where an element's atoms differ by 0.05 e or more.", "A Bader charge is not an oxidation state: in a salt it's usually smaller, and in an alloy it also counts how the atoms share the space.", "Our own script averages the atoms' charges, and gives any maximum of the density on a bond between two like atoms of a non-metal or metalloid to those atoms.", "Electrons between the atoms, as in an electride, count as an atom's unless the density has a maximum there."], "caution": "The crystal's structure or ground state is in some doubt; see the notes after the results.", "structure": {"cell": {"a": 7.35, "b": 10.294, "c": 6.702}, "sites": [["La", "4c", 0.0493, 0.25, 0.1445], ["La", "8d", 0.1598, 0.0686, 0.6716], ["Rh", "4c", 0.3718, 0.25, 0.9301]], "relaxed_in": "r²SCAN", "starting_structure": "a calculated one from the Alexandria database"}, "values": {"mean_charges_e": {"La": 0.66, "Rh": -1.98}, "charges_of_unlike_sites_e": {"La1": 0.7, "La2": 0.64}, "mean_basin_volumes_Å3": {"La": 31.8, "Rh": 31.4}}, "ground_state": {"method": "r²SCAN", "program": "our DFT code", "energy_above_hull_meV_per_atom": 2, "magnetic_order": "ferromagnetic"}, "notes_on_the_results": {"notes": ["The remaining notes are on the crystal's structure and ground state.", "DFT often gives a metal weak moments that the real one lacks, so this one's may not be real."]}, "run_times": {"this_property": ["Our DFT code, r²SCAN single point with Bader charges (16 atoms, 180 k-points, spin-polarised): 84 s on 16 vCPUs (AMD EPYC)."]}}